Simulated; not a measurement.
{"formula": "CoIr5Ga4", "space_group": "P4/mmm", "property": "orbital make-up of the electronic states", "method": {"name": "r²SCAN, with Löwdin's projections of the states", "program": "our DFT code", "known_error": "In our tests on 61 crystals, our DFT code and VASP agreed within 0.05 eV on a centre and 1 point on a share nine times in ten, but another choice of orbitals often changes a share by 10 to 60% of itself, and typically moves a centre by 0.1 eV, or by 0.3 for an early metal's d and 0.7 for a metal's p."}, "notes": ["Our DFT code projects the states on free atoms' orbitals, made orthogonal by Löwdin's method, and our own script averages over energy, so counts and shares are approximate.", "A shell's centre is the mean energy of the middle 80% of its filled states, over all its element's atoms, and its marks are the means around their 10% and 90% points. Its count includes its share of the bonds, so a formally empty shell has one too.", "Energies are from the Fermi level, and states are counted down to −12 eV, or −17 for Ga 4s and Ga 4p. A shell may have gaps between its marks, so its centre is a mean and needn't be a level. Weight in a distant band can pull a mark far out, and the centre too.", "Densities of states are of both spins, and are converged to about 5%, except beside narrow peaks and in dips. Those at the Fermi level are averaged over about 0.1 eV, so beside a steep edge they take in its tail.", "The rest of the states lies in shells that aren't named, such as most elements' outer s, or in no orbital, as between the atoms. Most metals' empty p shells aren't projected on, so their neighbours' counts and shares take in part of that weight.", "These states are calculated without spin–orbit coupling, which would split Ir 5d.", "The remaining notes are on the crystal's structure and ground state.", "r²SCAN puts the magnetic metals Cr, Fe and Co too low in energy beside many of their compounds, so one that has been made can seem unstable, most of all where that element is among its competing phases.", "r²SCAN can give a metal moments that are too large, or that the real one lacks, and can choose the wrong order."], "caution": "The crystal's structure or ground state is in some doubt; see the notes after the results.", "values": {"filled_shells": {"Co 3d": {"electrons_per_atom": 7.6, "centre_eV": -2.53, "lower_mark_eV": -4.9, "upper_mark_eV": -0.5}, "Ir 5d": {"electrons_per_atom": 8.1, "centre_eV": -3.47, "lower_mark_eV": -6.2, "upper_mark_eV": -1.4}, "Ga 4s": {"electrons_per_atom": 1.0, "centre_eV": -8.62, "lower_mark_eV": -11.2, "upper_mark_eV": -4.6}, "Ga 4p": {"electrons_per_atom": 2.2, "centre_eV": -5.44, "lower_mark_eV": -9.6, "upper_mark_eV": -2.0}}, "states_at_the_fermi_level_per_eV_per_atom": 0.28, "mean_states_per_eV_per_atom_in_ranges_from_the_fermi_level": {"−1.5 to 0 eV": 0.53, "−0.3 to 0 eV": 0.39, "0 to 0.3 eV": 0.22, "0 to 1.5 eV": 0.53}, "shares_at_the_fermi_level_percent": {"Co 3d": 42, "Ir 5d": 40, "Ga 4p": 7, "Ga 4s": 5, "the rest": 7}, "states_at_the_fermi_level_per_eV_per_atom_of_its_element": {"Co 3d": 1.18, "Ir 5d": 0.23, "Ga 4s": 0.035, "Ga 4p": 0.049}}, "structure": {"cell": {"a": 3.018, "c": 15.014}, "sites": [["Co", "1a", 0, 0, 0], ["Ir", "1d", 0.5, 0.5, 0.5], ["Ir", "2h", 0.5, 0.5, 0.0996], ["Ir", "2h", 0.5, 0.5, 0.2997], ["Ga", "2g", 0, 0, 0.1943], ["Ga", "2g", 0, 0, 0.3984]], "relaxed_in": "r²SCAN", "starting_structure": "a calculated one from the Alexandria database"}, "ground_state": {"method": "r²SCAN", "program": "our DFT code", "energy_above_hull_meV_per_atom": 26, "magnetic_order": "ferromagnetic", "kind_of_order_is_decided_in_this_method": false}, "notes_on_the_results": {"notes": ["Within 1.5 eV of the Fermi level the density of states, per eV and atom and averaged over about 0.1 eV, is highest (0.90) at −1.40 eV. Within 1.5 eV of the Fermi level it is lowest (0.20) at +0.15 eV.", "The remaining notes are on the crystal's structure and ground state.", "The magnetic order is undecided, since the states that were compared may fill their orbitals differently."]}, "run_times": {"this_property": ["Our DFT code, r²SCAN single point with density of states (10 atoms, 676 k-points, 2,420-point k-mesh for the density of states, spin-polarised): 2.7 min on 16 vCPUs (Intel Xeon)."]}}